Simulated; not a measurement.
{"formula": "CrPt8Cu2", "space_group": "C2/m", "property": "orbital make-up of the electronic states", "method": {"name": "r²SCAN, with Löwdin's projections of the states", "program": "our DFT code", "known_error": "In our tests on 61 crystals, our DFT code and VASP agreed within 0.05 eV on a centre and 1 point on a share nine times in ten, but another choice of orbitals often changes a share by 10 to 60% of itself, and typically moves a centre by 0.1 eV, or by 0.3 for an early metal's d and 0.7 for a metal's p."}, "notes": ["Our DFT code projects the states on free atoms' orbitals, made orthogonal by Löwdin's method, and our own script averages over energy, so counts and shares are approximate.", "A shell's centre is the mean energy of the middle 80% of its filled states, over all its element's atoms, and its marks are the means around their 10% and 90% points. Its count includes its share of the bonds, so a formally empty shell has one too.", "Energies are from the Fermi level, and states are counted down to −12 eV, or −17 for Cr 3d. A shell may have gaps between its marks, so its centre is a mean and needn't be a level. Weight in a distant band can pull a mark far out, and the centre too.", "Densities of states are of both spins, and are converged to about 5%, except beside narrow peaks and in dips. Those at the Fermi level are averaged over about 0.1 eV, so beside a steep edge they take in its tail.", "The rest of the states lies in shells that aren't named, such as most elements' outer s, or in no orbital, as between the atoms. Most metals' empty p shells aren't projected on, so their neighbours' counts and shares take in part of that weight.", "These states are calculated without spin–orbit coupling, which would split Pt 5d.", "The remaining notes are on the crystal's structure and ground state.", "r²SCAN puts the magnetic metals Cr, Fe and Co too low in energy beside many of their compounds, so one that has been made can seem unstable, most of all where that element is among its competing phases.", "r²SCAN can give a metal moments that are too large, or that the real one lacks, and can choose the wrong order."], "structure": {"cell": {"a": 13.92, "b": 3.88, "c": 6.159, "beta": 106.06}, "sites": [["Cr", "2a", 0, 0, 0], ["Pt", "4i", 0.0949, 0, 0.4467], ["Pt", "4i", 0.1818, 0, 0.9158], ["Pt", "4i", 0.3631, 0, 0.8148], ["Pt", "4i", 0.4515, 0, 0.275], ["Cu", "4i", 0.2732, 0, 0.3674]], "relaxed_in": "r²SCAN", "starting_structure": "a calculated one from the Alexandria database"}, "values": {"filled_shells": {"Cr 3d": {"electrons_per_atom": 4.9, "centre_eV": -2.14, "lower_mark_eV": -5.4, "upper_mark_eV": -0.3}, "Pt 5d": {"electrons_per_atom": 9.0, "centre_eV": -3.47, "lower_mark_eV": -6.0, "upper_mark_eV": -0.8}, "Cu 3d": {"electrons_per_atom": 9.7, "centre_eV": -2.35, "lower_mark_eV": -4.1, "upper_mark_eV": -1.0}}, "states_at_the_fermi_level_per_eV_per_atom": 0.87, "mean_states_per_eV_per_atom_in_ranges_from_the_fermi_level": {"−1.5 to 0 eV": 1.28, "−0.3 to 0 eV": 1.06, "0 to 0.3 eV": 0.87, "0 to 1.5 eV": 0.5}, "shares_at_the_fermi_level_percent": {"Pt 5d": 73, "Cr 3d": 13, "Cu 3d": 6, "the rest": 8}, "states_at_the_fermi_level_per_eV_per_atom_of_its_element": {"Cr 3d": 1.27, "Pt 5d": 0.88, "Cu 3d": 0.28}}, "ground_state": {"method": "r²SCAN", "program": "our DFT code", "energy_above_hull_meV_per_atom": 35, "magnetic_order": "antiferromagnetic"}, "notes_on_the_results": {"notes": ["Within 1.5 eV of the Fermi level the density of states, per eV and atom and averaged over about 0.1 eV, is highest (1.56) at the lower end of that range. Within 1.5 eV of the Fermi level it is lowest (0.35) at +0.85 eV."]}, "run_times": {"this_property": ["Our DFT code, r²SCAN single point with density of states (22 atoms, 180 k-points, 990-point k-mesh for the density of states, spin-polarised): 4.1 min on 16 vCPUs (AMD EPYC)."]}}